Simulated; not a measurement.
{"formula": "LaCoGe3", "space_group": "I4mm", "property": "relaxed structure and ground state", "method": {"name": "vdW-DF3-opt2", "program": "VASP 6.6.1", "in_general": "The crystal is relaxed with density functional theory in VASP, a plane-wave PAW code, using vdW-DF3-opt2, a nonlocal van der Waals functional, with spin. DFT starts from a learned potential's guess (PET-MAD or PET-OMat) where that lies near the starting structure, and from the starting structure too where the guess goes far. A few collinear magnetic orders are tried wherever a moment survives, and the relaxation keeps the starting symmetry unless such an order lowers it. All this is at 0 K, for perfectly ordered crystals, without zero-point energy, spin–orbit coupling or a Hubbard U. VASP gives the energies, forces and stresses, and our own optimiser moves the atoms and the cell, with the stress corrected for the finite cutoff."}, "values": {"volume_Å3_per_atom": 18.54, "density_g_per_cm3": 7.45, "formation_energy_eV_per_atom": -0.643, "band_gap_eV": 0.0, "magnetic_order": "none"}, "structure": {"cell": {"a": 4.341, "c": 9.842}, "sites": [["La", "2a", 0, 0, 0], ["Co", "2a", 0, 0, 0.3344], ["Ge", "2a", 0, 0, 0.5671], ["Ge", "4b", 0, 0.5, 0.2424]], "relaxed_in": "vdW-DF3-opt2", "starting_structure": "a measured one from the Crystallography Open Database", "before_relaxation": {"space_group": "I4mm", "cell": {"a": 4.35, "c": 9.868}, "sites": [["La", "2a", 0, 0, 0], ["Co", "2a", 0, 0, 0.3361], ["Ge", "2a", 0, 0, 0.5659], ["Ge", "4b", 0, 0.5, 0.2353]]}}, "measured": ["Measured at an unlisted temperature: a = 4.350 Å and c = 9.868 Å (Pecharsky et al., Physical Review B 47, 11839, 1993; COD 1527923). The relaxed volume is 0.7% smaller. In the measured cell, the relaxed fractional coordinates put every atom within 0.05 Å of its measured place."], "notes_on_the_results": {"notes": ["Relaxed LaCoGe₃: space group I4mm, 5 atoms in the primitive cell, 18.54 Å³ per atom, 7.45 g/cm³", "Neighbours: La has 12 Ge (4 at 3.14, 4 at 3.23 and 4 at 3.34 Å) and 5 Co (1 at 3.29 and 4 at 3.48 Å). Co has 5 Ge (1 at 2.29 and 4 at 2.35 Å) and 5 La (1 at 3.29 and 4 at 3.48 Å). Ge1 has 1 Co at 2.29 Å, 4 Ge at 2.77 Å and 4 La at 3.14 Å. Ge2 has 2 Co at 2.35 Å (135° apart), 6 Ge (2 at 2.77 and 4 at 3.07 Å) and 4 La (2 at 3.23 and 2 at 3.34 Å).", "Formation energy: −0.643 eV per atom, from double hcp La (space group P6_3/mmc), ferromagnetic hcp Co (space group P6_3/mmc) and Ge (space group Fd-3m).", "Magnetism: no moments. No lower state came from starting with parallel or opposed spins.", "Band gap (vdW-DF3-opt2): none, so it is a metal. The density of states at the Fermi level, averaged over about 0.1 eV, is 0.39 per eV per atom."]}, "run_times": {"this_calculation": ["VASP, vdW-DF3-opt2 single point, 9 runs: from 47 s (5 atoms, 256 k-points, light settings) to 4.4 min (10 atoms, 128 k-points, spin-polarised, light settings) on 16 vCPUs (AMD EPYC), summing to 17 min.", "The learned potential PET-OMat, finite-difference Hessian to precondition DFT's relaxation (5 atoms): 7 s on 4 vCPUs (Intel Xeon).", "VASP, vdW-DF3-opt2 relaxation (5 atoms, 200 k-points, 3 steps): 1.7 min on 16 vCPUs (AMD EPYC).", "VASP, vdW-DF3-opt2 single point with band energies (5 atoms, 512 k-points, bands at 114 k-points): 1.9 min on 16 vCPUs (AMD EPYC).", "Together these used 5.4 vCPU-hours."]}}